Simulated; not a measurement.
{"material": "amorphous SiO₂/largely crystalline HfO₂ with an oxide layer of 75% Sr and 25% Tc", "family": "dipole layers between amorphous silica and largely crystalline hafnia", "design": {"dopant": "Tc", "codopant": "Sr", "share": 75}, "added_cations_1e14_per_cm2": {"Sr": 5.44, "Tc": 1.81}, "method": "Learned potentials made this structure. NEP89 quenched the two films, and PET-MAD relaxed them, and then, with every mass set to 25 u, melted the middle of the stack at 5000 K, held it at 3200 K for 4.5 ps, cooled it to 1400 K in 9 ps and then to 100 K, and relaxed it. r²SCAN at 500 eV (PAW, Γ point, dipole correction) then relaxed it for up to 12 steps, towards 0.12 eV/Å. Atoms tagged 0 stayed where the potentials put them, and those tagged 2 moved as one body. The undoped stacks' and crystalline oxides' values were calculated beforehand in the DFT code, with the same PAW files. A threshold shift is the vacuum step of a blank, which is the same stack with a layer of HfO₂, less this stack's. In trials with Tc alone, no chain of bonds joined the silica to the hafnia in 8 of 11 cells. The shift of such a cell is that of two separate faces with the oxide between them, and not of a bonded gate stack.", "check_against_measurements": "This method missed its check: for six elements, differences between mean shifts were 0.32 V off, where 0.25 was allowed and predicting no change gives 0.44. That supports a large change's direction, and not its size. The other quantities are unchecked. Measured with Sr alone, in other stacks: the most negative of five caps of unknown dose (Kirsch et al., Applied Physics Letters, 2008), whose shifts were 0.25 to 0.6 V in size (Sivasubramani et al., VLSI Symposium 2007). No measured shift was compared for Tc.", "limits": "There is no silicon channel, gate metal or fixed charge, and the layer was put at the interface by hand. The potentials have no explicit long-range electrostatics. PET-MAD's energies favour large dipoles more than r²SCAN's do, so it probably exaggerates differences between layers. The slab's free faces can set its gap. The melt's height is fixed by an assumed volume for each oxide, which the added thickness mostly repeats.", "note": "This is one small glass. Its step scatters from glass to glass by 0.6 to 1.2 V, depending on the layer, so only the mean of many is a prediction. A state's shares are as the DFT code divides it among the atoms, and another division would give other shares.", "zero_of_the_shifts": "The blank only adds HfO₂ to HfO₂, which should shift nothing, yet its vacuum step lies 0.26 ± 0.05 V from that of the stack with no layer, for an unknown cause. So the zero of these shifts is unsure by about that much, and those from the blank were mostly more negative than the measured ones.", "threshold_shift_of_all_cells_V": {"mean": -0.883, "standard_error": 0.09, "cells": 110, "mean_from_the_stack_with_no_layer": -0.602}, "r2SCAN": {"vacuum_step_hafnia_less_silica_eV": -1.367, "slab_gap_eV": 0.934, "highest_filled_state_shares": {"Si": 0.04, "O": 0.95, "Hf": 0.0, "Sr": 0.01, "Tc": 0.0}, "lowest_empty_state_shares": {"Si": 0.0, "O": 0.48, "Hf": 0.02, "Sr": 0.0, "Tc": 0.5}, "threshold_shift_V": -0.051, "largest_force_left_eV_per_angstrom": 0.099, "dopants": {"Sr": {"effective_coordination_number": 4.9, "oxygen_bond_angstrom": 2.521, "share_of_its_oxygens_on_Si": 0.42, "share_of_its_oxygens_on_Hf": 0.65}, "Tc": {"effective_coordination_number": 4.17, "oxygen_bond_angstrom": 1.75, "share_of_its_oxygens_on_Si": 0.11, "share_of_its_oxygens_on_Hf": 0.78}}, "Si_O_Si_bridges": 41, "oxygens_on_one_Si": 14, "O_O_bonds": 0}, "structure_from_the_learned_potentials": {"cell_angstrom": [10.5, 10.5, 30.0], "elements": "Si O O Si Si Si Si O O Si Si O Si O O O O O O Si O O Si O O O O Si O Si O Si O O O O O O Si O O O Si O Si O Si Si O Si O Si Si O O Si O O O O O O O Si O Si O O O O O O O O O Hf Hf Hf O O O Hf O Hf O Hf O Hf Hf Hf O O O Hf O O Hf Hf O O Hf Hf O O O Hf O O Hf O O Hf O O O O O Hf Hf O O Hf O O Hf O O Hf Hf O O O O O O O O O O O Hf O O O O O Sr Sr Sr O O O Sr Tc O O O O O O Sr O O Sr Tc", "tags": "000110000011010101110110011001011111011101001111100011011110010010101010121212222212222122112112112121211122111211212122112212222111211211211122111111111111111111111", "positions_angstrom": [[0.76, 0.581, 5.963], [4.452, 4.374, 8.129], [8.65, 3.185, 6.852], [4.032, 6.358, 14.115], [4.47, 5.654, 11.176], [4.683, 7.5, 6.662], [5.706, 1.906, 6.055], [0.191, 9.733, 6.669], [2.17, 0.05, 5.31], [8.631, 1.666, 6.263], [7.119, 6.976, 10.929], [3.849, 6.979, 10.534], [9.533, 9.768, 7.812], [2.716, 9.966, 13.973], [4.379, 6.017, 6.049], [10.49, 6.819, 13.58], [1.183, 1.844, 6.888], [2.764, 1.559, 12.523], [4.815, 7.788, 14.175], [0.947, 6.038, 14.678], [5.341, 3.475, 5.79], [5.495, 10.164, 9.57], [5.1, 5.948, 16.738], [3.704, 10.429, 7.565], [3.813, 7.754, 8.018], [4.637, 10.162, 12.074], [10.192, 9.893, 9.302], [9.352, 4.511, 7.456], [2.787, 3.875, 6.152], [9.624, 7.667, 12.483], [4.206, 8.718, 5.672], [5.306, 8.598, 15.505], [0.546, 2.674, 11.357], [0.751, 4.498, 14.185], [8.92, 8.917, 13.062], [7.12, 0.544, 11.516], [7.197, 1.58, 5.512], [6.479, 8.416, 11.303], [3.603, 3.44, 9.194], [6.856, 1.988, 16.013], [8.646, 0.603, 7.505], [4.138, 5.493, 12.762], [1.56, 3.396, 7.099], [2.054, 3.38, 8.644], [2.836, 7.454, 9.286], [6.1, 5.711, 11.242], [0.743, 9.317, 10.452], [3.815, 0.508, 13.177], [2.152, 8.888, 9.774], [7.62, 7.162, 7.811], [9.89, 1.242, 5.269], [4.726, 0.668, 8.595], [5.992, 9.978, 11.146], [4.825, 1.198, 14.23], [8.622, 8.436, 7.808], [1.131, 1.483, 12.258], [7.258, 6.876, 9.334], [3.998, 1.881, 9.471], [3.795, 4.284, 10.578], [9.582, 4.357, 9.052], [0.354, 4.46, 6.82], [0.876, 0.042, 11.494], [4.675, 0.869, 5.335], [4.265, 4.461, 6.504], [8.307, 4.281, 15.381], [3.661, 10.243, 5.94], [1.773, 6.337, 9.029], [8.454, 5.859, 7.227], [0.169, 7.991, 11.225], [5.608, 1.663, 7.672], [8.514, 6.656, 11.724], [6.298, 7.531, 6.924], [2.43, 5.628, 19.71], [6.564, 1.581, 24.728], [4.047, 3.777, 18.85], [5.126, 1.58, 23.202], [9.807, 3.166, 14.362], [10.382, 5.075, 23.198], [6.238, 10.329, 22.916], [9.009, 5.074, 24.666], [3.713, 6.835, 22.723], [10.376, 1.58, 23.2], [10.325, 4.913, 21.094], [5.124, 8.581, 23.208], [3.711, 10.333, 22.72], [7.712, 10.328, 24.3], [8.971, 3.32, 22.715], [3.78, 6.846, 20.527], [7.714, 6.828, 24.301], [7.715, 3.325, 24.298], [7.303, 9.873, 20.247], [1.986, 1.837, 19.018], [3.753, 8.585, 24.68], [6.034, 4.749, 19.486], [9.464, 3.154, 18.574], [8.964, 6.83, 22.716], [0.242, 1.757, 17.835], [6.26, 8.462, 19.18], [1.312, 8.58, 24.728], [7.889, 1.694, 20.726], [2.462, 6.83, 24.305], [9.055, 3.335, 20.6], [6.247, 3.328, 22.907], [10.401, 1.686, 21.075], [6.073, 10.21, 18.091], [6.257, 1.123, 19.69], [0.998, 3.328, 22.907], [6.57, 5.076, 24.728], [9.194, 10.449, 20.572], [4.87, 5.059, 21.093], [4.952, 5.445, 15.143], [2.463, 3.328, 24.302], [4.145, 2.665, 16.242], [2.737, 8.121, 19.316], [0.991, 6.83, 22.914], [4.996, 8.565, 20.877], [0.989, 10.331, 22.914], [9.362, 6.749, 20.389], [2.459, 10.331, 24.304], [9.005, 8.58, 24.671], [7.887, 7.471, 19.314], [5.308, 0.733, 16.32], [3.754, 1.58, 24.677], [3.72, 3.326, 22.719], [7.939, 3.296, 17.002], [6.239, 6.831, 22.917], [1.318, 5.077, 24.728], [10.376, 8.58, 23.2], [5.131, 5.077, 23.204], [7.83, 4.953, 20.285], [4.159, 1.118, 18.118], [0.051, 6.697, 18.916], [8.961, 10.33, 22.714], [5.279, 6.622, 19.144], [1.723, 0.729, 16.464], [6.565, 8.579, 24.731], [4.873, 1.455, 20.976], [4.104, 9.568, 16.046], [1.312, 1.583, 24.729], [9.59, 2.141, 16.185], [1.819, 6.708, 18.044], [1.941, 8.503, 16.729], [3.758, 5.079, 24.673], [9.005, 1.575, 24.673], [6.652, 2.879, 18.74], [5.716, 7.499, 16.668], [8.782, 2.23, 10.577], [8.115, 0.292, 13.876], [0.677, 5.06, 10.585], [6.463, 9.701, 15.349], [10.044, 8.622, 21.048], [0.772, 6.216, 16.259], [2.264, 3.571, 20.795], [3.266, 2.725, 17.754], [2.478, 6.6, 14.374], [3.575, 5.959, 17.198], [0.262, 9.503, 15.035], [1.731, 3.347, 17.157], [0.327, 1.502, 13.685], [9.955, 0.232, 18.732], [6.223, 3.53, 13.984], [8.388, 2.808, 13.045], [6.24, 4.948, 17.366], [2.976, 10.33, 20.319], [1.829, 9.744, 15.557]]}, "structure_after_r2SCAN": {"cell_angstrom": [10.5, 10.5, 30.0], "elements": "Si O O Si Si Si Si O O Si Si O Si O O O O O O Si O O Si O O O O Si O Si O Si O O O O O O Si O O O Si O Si O Si Si O Si O Si Si O O Si O O O O O O O Si O Si O O O O O O O O O Hf Hf Hf O O O Hf O Hf O Hf O Hf Hf Hf O O O Hf O O Hf Hf O O Hf Hf O O O Hf O O Hf O O Hf O O O O O Hf Hf O O Hf O O Hf O O Hf Hf O O O O O O O O O O O Hf O O O O O Sr Sr Sr O O O Sr Tc O O O O O O Sr O O Sr Tc", "tags": "000110000011010101110110011001011111011101001111100011011110010010101010121212222212222122112112112121211122111211212122112212222111211211211122111111111111111111111", "positions_angstrom": [[0.76, 0.581, 5.963], [4.452, 4.374, 8.129], [8.65, 3.185, 6.852], [3.849, 6.431, 13.999], [4.397, 5.672, 11.127], [4.683, 7.5, 6.662], [5.706, 1.906, 6.055], [0.191, 9.733, 6.669], [2.17, 0.05, 5.31], [8.631, 1.666, 6.263], [7.019, 7.021, 10.915], [3.784, 6.997, 10.504], [9.533, 9.768, 7.812], [2.504, 10.044, 13.738], [4.379, 6.017, 6.049], [10.278, 7.153, 13.612], [1.183, 1.844, 6.888], [2.606, 1.677, 12.315], [4.572, 7.894, 14.018], [0.738, 6.14, 14.443], [5.341, 3.475, 5.79], [5.502, 10.125, 9.505], [4.908, 6.123, 16.615], [3.704, 10.429, 7.565], [3.813, 7.754, 8.018], [4.442, 10.187, 11.909], [10.161, 9.925, 9.294], [9.352, 4.511, 7.456], [2.787, 3.875, 6.152], [9.511, 7.822, 12.347], [4.206, 8.718, 5.672], [5.051, 8.748, 15.313], [0.357, 2.61, 11.106], [0.471, 4.708, 13.698], [8.848, 9.184, 12.662], [6.936, 0.606, 11.503], [7.197, 1.58, 5.512], [6.332, 8.427, 11.308], [3.598, 3.43, 9.177], [6.619, 2.157, 15.726], [8.646, 0.603, 7.505], [4.028, 5.5, 12.695], [1.56, 3.396, 7.099], [2.054, 3.38, 8.644], [2.788, 7.449, 9.236], [6.028, 5.73, 11.228], [0.712, 9.303, 10.403], [3.622, 0.593, 12.952], [2.109, 8.882, 9.706], [7.62, 7.162, 7.811], [9.89, 1.242, 5.269], [4.726, 0.668, 8.595], [5.874, 9.992, 11.108], [4.598, 1.298, 14.013], [8.622, 8.436, 7.808], [0.975, 1.513, 12.081], [7.212, 6.897, 9.33], [4.018, 1.882, 9.48], [3.779, 4.272, 10.56], [9.582, 4.357, 9.052], [0.354, 4.46, 6.82], [0.854, -0.008, 11.475], [4.675, 0.869, 5.335], [4.265, 4.461, 6.504], [8.106, 4.428, 15.085], [3.661, 10.243, 5.94], [1.749, 6.311, 8.986], [8.454, 5.859, 7.227], [0.127, 7.95, 11.121], [5.608, 1.663, 7.672], [8.398, 6.738, 11.733], [6.298, 7.531, 6.924], [2.158, 5.749, 19.417], [6.314, 1.695, 24.408], [3.781, 3.886, 18.523], [4.876, 1.694, 22.882], [9.593, 3.318, 14.067], [10.131, 5.189, 22.878], [5.988, 10.442, 22.595], [8.759, 5.188, 24.346], [3.462, 6.949, 22.403], [10.126, 1.693, 22.879], [10.087, 5.023, 20.77], [4.873, 8.695, 22.888], [3.46, 10.447, 22.4], [7.461, 10.442, 23.98], [8.72, 3.433, 22.395], [3.531, 6.957, 20.202], [7.464, 6.941, 23.98], [7.464, 3.438, 23.978], [7.079, 9.959, 19.912], [1.718, 1.948, 18.709], [3.502, 8.699, 24.36], [5.798, 4.819, 19.222], [9.221, 3.28, 18.268], [8.714, 6.943, 22.395], [-0.027, 1.86, 17.543], [6.013, 8.562, 18.829], [1.062, 8.694, 24.407], [7.663, 1.792, 20.432], [2.211, 6.943, 23.984], [8.828, 3.443, 20.298], [5.997, 3.442, 22.587], [10.174, 1.793, 20.746], [5.843, 10.371, 17.795], [6.042, 1.222, 19.414], [0.747, 3.441, 22.587], [6.32, 5.19, 24.408], [8.952, 10.549, 20.256], [4.601, 5.173, 20.783], [4.817, 5.586, 15.021], [2.213, 3.441, 23.981], [3.901, 2.835, 15.936], [2.494, 8.238, 18.983], [0.74, 6.943, 22.594], [4.752, 8.667, 20.525], [0.738, 10.444, 22.594], [9.1, 6.858, 20.085], [2.209, 10.444, 23.984], [8.754, 8.693, 24.35], [7.606, 7.538, 19.013], [5.085, 0.893, 16.049], [3.504, 1.694, 24.356], [3.469, 3.44, 22.399], [7.711, 3.462, 16.711], [5.989, 6.944, 22.596], [1.067, 5.191, 24.407], [10.125, 8.694, 22.88], [4.88, 5.191, 22.883], [7.577, 5.041, 20.028], [3.89, 1.257, 17.833], [-0.236, 6.831, 18.597], [8.71, 10.444, 22.393], [5.023, 6.687, 18.799], [1.543, 0.857, 16.247], [6.314, 8.692, 24.41], [4.63, 1.579, 20.657], [3.847, 9.717, 15.85], [1.062, 1.697, 24.409], [9.353, 2.263, 15.883], [1.552, 6.801, 17.766], [1.653, 8.554, 16.362], [3.508, 5.192, 24.352], [8.754, 1.688, 24.353], [6.409, 2.974, 18.452], [5.503, 7.698, 16.518], [8.618, 2.243, 10.345], [8.012, 0.403, 13.776], [0.674, 5.029, 10.582], [6.212, 9.837, 15.103], [9.799, 8.73, 20.728], [0.573, 6.133, 16.026], [2.018, 3.682, 20.477], [3.0, 2.827, 17.422], [2.28, 6.646, 14.148], [3.344, 6.124, 16.934], [-0.005, 9.784, 14.794], [1.474, 3.511, 16.9], [0.186, 1.645, 13.51], [9.666, 0.333, 18.391], [6.032, 3.694, 13.674], [8.205, 2.915, 12.783], [6.088, 5.094, 17.145], [2.737, 10.438, 19.994], [1.584, 9.89, 15.296]]}, "run_times": ["melt and quench of 2 cells with the learned potential PET-MAD, 64 runs (165 atoms): 2,570 to 5,866 s each on 4 vCPUs (AMD EPYC, Intel Xeon).", "r²SCAN relaxation, 127 runs (165 atoms): 171 to 1,228 s each on 16 vCPUs (AMD EPYC, Intel Xeon).", "HSE06 single point, 4 runs (165 atoms): 699 to 2,235 s each on 16 vCPUs (AMD EPYC, Intel Xeon)."]}